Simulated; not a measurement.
{"formula": "Na3Hg2IrO6", "space_group": "C2/m", "property": "plasma frequency and Fermi velocity", "method": {"name": "r²SCAN", "program": "The DFT code and BoltzTraP2 26.3.1", "known_error": "In our tests on 28 metals, its plasma frequencies missed the measured ones by 13% in the median and were mostly too high, most of all in the magnets Fe and FeSn, at 1.7 and 2.6 times the measured."}, "notes": ["The sums over the Fermi surface are at 300 K, without spin–orbit coupling. The plasma frequency is Drude's, unscreened. All electrons are taken to have one mean free path λ, which isn't calculated. Correlations that make electrons heavier are left out.", "These are the figures of the magnetic order that is given, and can change much with that order.", "The remaining notes are on the crystal's structure and ground state.", "Without a U, r²SCAN can turn an insulating oxide or halide with moments into a metal.", "The magnetic orders were compared without spin–orbit coupling, which is strong on Ir, and can change which is lowest.", "r²SCAN can give a metal moments that are too large, or that the real one lacks, and can choose the wrong order."], "caution": "Some of these results are doubtful; see the notes after them.", "values": {"plasma_frequency_eV": 0.77, "rms_fermi_velocity_1e5_m_per_s": 2.78, "resistivity_times_mean_free_path_1e-16_ohm_m2": 254, "lowest_plasma_frequency_eV": 0.03, "highest_plasma_frequency_eV": 1.24, "resistivity_times_mean_free_path_along_best_axis_1e-16_ohm_m2": 103, "resistivity_times_mean_free_path_along_worst_axis_1e-16_ohm_m2": null}, "structure": {"cell": {"a": 6, "b": 10.042, "c": 5.662, "beta": 113.79}, "sites": [["Na", "2a", 0, 0, 0], ["Na", "4g", 0, 0.3314, 0], ["Hg", "4h", 0, 0.1686, 0.5], ["Ir", "2d", 0, 0.5, 0.5], ["O", "4i", 0.2924, 0, 0.6923], ["O", "8j", 0.2052, 0.359, 0.7266]], "relaxed_in": "r²SCAN", "starting_structure": "a calculated one, made by putting other elements into a structure from the Materials Project or the Crystallography Open Database and relaxing it with the learned potential PET-OMat"}, "ground_state": {"method": "r²SCAN", "program": "dft", "energy_above_hull_meV_per_atom": 49, "magnetic_order": "antiferromagnetic"}, "notes_on_the_results": {"notes": ["The plasma frequency is 1.24 eV along b, 0.49 along a and 0.03 normal to the ab plane, with a root mean square of 0.77. On their own k-mesh, these sums have 0.038 states per eV and atom at the Fermi level.", "The resistivity times λ is 103 × 10⁻¹⁶ Ω m² along b, 486 along a and 97000 normal to the ab plane, with a harmonic mean of 254. A product of over 999 isn't given as a value, since it is only rough, and the k-mesh's noise can make it far too low.", "These figures aren't quite converged: between the two densest k-meshes that were used, the lowest, the middle and the highest plasma frequency differ by 0.01, 0.02 and 0.05 eV, and their root mean square by 4%.", "A plasma frequency under 0.2 eV may be mostly the k-mesh's noise.", "A check of the slopes at some points suggests that the interpolation makes the plasma frequency about 3% too low.", "In this method it has few carriers, whose number rests on a slight overlap of the bands, so these figures are only rough.", "The remaining notes are on the crystal's structure and ground state.", "By the formula's charges, its Ir has four 5d electrons, and in an octahedron spin–orbit coupling usually leaves such an ion with no moment (J = 0). So the real crystal may well have no moments on Ir, and no order of them. In our tests K₂OsBr₆ and Ba₂YIrO₆ kept their moments even with the coupling, though both are really non-magnetic (Warzanowski et al., doi:10.1103/PhysRevB.108.125120, 2023; and Hammerath et al., arXiv:1707.06027, 2017)."]}, "run_times": {"this_property": ["r²SCAN single point with band energies, 38 runs (24 atoms, 384 k-points, spin-polarised): from 61 s (bands at 78 k-points) to 2.8 min (bands at 602 k-points) on 16 vCPUs, summing to 75 min.", "BoltzTraP2, band interpolation and Boltzmann transport, 4 runs (24 atoms): from 2 s (8 bands, 78 irreducible k-points) to 10 s (10 bands, 1,531 irreducible k-points) on 4 vCPUs, summing to 18 s.", "BoltzTraP2, band interpolation and Boltzmann transport, 2 runs (24 atoms, 10 bands): 43 s (4,214 irreducible k-points) and 6.4 min (11,918 irreducible k-points) on 32 vCPUs (Intel Xeon).", "Together these used 24 vCPU-hours."]}}